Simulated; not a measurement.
{"formula": "Cu2ZrTeSeS", "space_group": "C2/m", "property": "electric field gradients and quadrupole couplings", "method": {"name": "r²SCAN", "program": "dft", "known_error": "In our tests on 74 crystals, 83 quadrupole couplings of various elements lay typically 10% from the measured ones, and within 25% four times in five, though small ones can be far off."}, "notes": ["The gradients are for atoms at rest. Vzz is the tensor's principal value of largest size. A coupling is the size of eQVzz/h, for the isotope's tabulated quadrupole moment Q (Stone, IAEA, INDC(NDS)-0833, 2021). A site's number counts its element's sites in the structure's order.", "Spin–orbit coupling is left out, which can move the gradients at and beside Te. In our tests it moved some heavy elements' by next to nothing, and Bi's in Bi₂Se₃ by over half.", "The remaining notes are on the crystal's structure and ground state.", "r²SCAN puts Cu's and Ag's filled d levels too high, so such a compound's gap is typically 0.6 to 1.1 eV too narrow, and can close."], "caution": "Some of these results are doubtful; see the notes after them.", "values": {"sites": {"Cu1": {"Vzz_1e21_V_per_m2": 3.41, "asymmetry": 0.45, "Vzz_axis": "at 38° to its shortest bond (to Se)", "isotope": "63Cu", "quadrupole_coupling_size_MHz": 18.1, "highest_NQR_line_MHz": 9.37}, "Cu2": {"Vzz_1e21_V_per_m2": -5.32, "asymmetry": 0.19, "Vzz_axis": "at 48° to its shortest bond (to S)", "isotope": "63Cu", "quadrupole_coupling_size_MHz": 28.3, "highest_NQR_line_MHz": 14.2}, "Zr": {"Vzz_1e21_V_per_m2": -3.86, "asymmetry": 0.72, "isotope": "91Zr", "quadrupole_coupling_size_MHz": 16.4, "highest_NQR_line_MHz": 4.55}, "Te": {"Vzz_1e21_V_per_m2": -17.0, "asymmetry": 0.87}, "Se": {"Vzz_1e21_V_per_m2": 11.1, "asymmetry": 0.51}, "S": {"Vzz_1e21_V_per_m2": -5.32, "asymmetry": 0.57, "isotope": "33S", "quadrupole_coupling_size_MHz": 8.93, "highest_NQR_line_MHz": 4.7}}}, "structure": {"cell": {"a": 19.135, "b": 3.895, "c": 6.87, "beta": 96}, "sites": [["Cu", "4i", 0.0445, 0, 0.1557], ["Cu", "4i", 0.289, 0, 0.5396], ["Zr", "4i", 0.3439, 0, 0.9464], ["Te", "4i", 0.4202, 0, 0.6184], ["Se", "4i", 0.0888, 0, 0.8446], ["S", "4i", 0.2448, 0, 0.219]], "relaxed_in": "r²SCAN", "starting_structure": "a calculated one from the Open Quantum Materials Database"}, "ground_state": {"method": "r²SCAN", "program": "dft", "energy_above_hull_meV_per_atom": 76, "magnetic_order": "none"}, "notes_on_the_results": {"notes": ["By Löwdin's projections, Cu1's d orbitals hold 9.75 electrons, and dxy + dx²−y² − (dxz + dyz)/2 − dz² is +0.04, with z along the axis of Vzz; Cu2's d orbitals hold 9.79 electrons, and dxy + dx²−y² − (dxz + dyz)/2 − dz² is +0.02, with z along the axis of Vzz. These counts move charge from anions to cations, so they compare only between sites with like neighbours, and to about 0.03 electron. A positive imbalance makes Vzz more positive, but uneven p orbitals, which aren't counted, often outweigh it.", "At Zr, Te, Se and S, a coarser mesh of k-points may change the gradient by up to a quarter, or by 0.04 × 10²¹ V/m² where it is small.", "Where the asymmetry is near 1, Vzz's sign and axis say little."]}, "run_times": {"this_property": ["r²SCAN single point with electric field gradients, 2 runs (12 atoms): 31 s (400 k-points) and 43 s (800 k-points) on 16 vCPUs (Intel Xeon).", "r²SCAN single point (12 atoms, 400 k-points): 31 s on 16 vCPUs (Intel Xeon).", "Together these used 28 vCPU-minutes."]}}